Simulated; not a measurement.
{"formula": "TiNbO4", "space_group": "Cm", "property": "effective masses", "method": {"name": "r²SCAN+U without spin–orbit coupling or phonons, as the bare bands' conductivity masses, averaged over each edge's carriers at 300 K", "program": "The DFT code and BoltzTraP2 26.3.1", "known_error": "We have no test on magnets, whose masses depend strongly on the functional and the U."}, "notes": ["A carrier's mass is the harmonic mean over directions.", "The distance to the next band is the least at one k-point, among the states within 0.1 eV of the edge.", "The moments are held in their order, which a real crystal may have lost at 300 K. Another order, even of nearly the same energy, can halve or double a heavy mass.", "These masses can depend strongly on the U, and with the same U two codes differed by a quarter in one of our tests. Real carriers in such a crystal may hop as small polarons, which are left out.", "The remaining notes are on the crystal's structure and ground state.", "r²SCAN+U can choose the wrong magnetic order, or give one to a crystal that really has none.", "A U can give moments to a compound with one d electron that really has none, as it does the metal SrVO₃, and VO₂, whose ions really pair."], "caution": "Some of these results are doubtful; see the notes after them.", "values": {"electron_mass_mₑ": 1.6, "electron_masses_by_direction_mₑ": {"at 8° from c": 1.1, "along b": 1.2, "at 8° from the normal to the bc plane": 10}, "electron_density_of_states_mass_mₑ": 3.8, "effective_density_of_conduction_states_at_300_K_per_cm3": 1.8e+20, "distance_to_the_next_conduction_band_of_its_spin_eV": 0.12, "hole_mass_mₑ": 2.0, "hole_masses_by_direction_mₑ": {"along b": 1.3, "along [101]": 1.6, "at 12° from [10−1]": 9.5}, "hole_density_of_states_mass_mₑ": 3.6, "effective_density_of_valence_states_at_300_K_per_cm3": 1.7e+20, "distance_to_the_next_valence_band_of_its_spin_eV": 0.11}, "structure": {"cell": {"a": 9.013, "b": 6.693, "c": 7.34, "beta": 114.04}, "sites": [["Ti", "2a", 0, 0, 0], ["Ti", "2a", 0.0253, 0, 0.5323], ["Ti", "2a", 0.3361, 0, 0.8514], ["Nb", "2a", 0.3507, 0, 0.3555], ["Nb", "2a", 0.6659, 0, 0.6626], ["Nb", "2a", 0.68, 0, 0.1699], ["O", "2a", 0.1009, 0, 0.8149], ["O", "2a", 0.2364, 0, 0.544], ["O", "2a", 0.4452, 0, 0.1577], ["O", "2a", 0.5768, 0, 0.8822], ["O", "2a", 0.7672, 0, 0.4767], ["O", "2a", 0.9038, 0, 0.2194], ["O", "4b", -0.0061, 0.2832, 0.5157], ["O", "4b", 0.1651, 0.1996, 0.1744], ["O", "4b", 0.3421, 0.3012, 0.8527]], "relaxed_in": "r²SCAN+U (U = 1.4 eV on Ti)", "starting_structure": "a calculated one from the Alexandria database"}, "ground_state": {"method": "r²SCAN+U", "program": "dft", "energy_above_hull_meV_per_atom": 24, "magnetic_order": "antiferromagnetic"}, "notes_on_the_results": {"notes": ["The gap of these bands, 0.15 eV, is well under HSE06's, 0.80, but HSE06 can overstate the gaps of such compounds, so either may be the nearer.", "The real crystal may be a metal, without these band edges.", "The magnetic cell is twice as large as the crystal's primitive cell. That folds the bands, so the next band can be the same one, brought from another wavevector.", "The remaining notes are on the crystal's structure and ground state.", "The crystal lies 24 meV per atom above another structure of this formula, one from Alexandria in space group C2/m."]}, "run_times": {"this_property": ["r²SCAN+U single point with band energies, 5 runs (36 atoms, 96 k-points, spin-polarised): from 2.8 min (bands at 82 k-points) to 5.7 min (bands at 320 k-points) on 16 vCPUs (AMD EPYC), summing to 24 min.", "BoltzTraP2, band interpolation and Boltzmann transport (36 atoms, 16 bands, 608 irreducible k-points): 10 s on 4 vCPUs (Intel Xeon).", "Together these used 6.4 vCPU-hours."]}}